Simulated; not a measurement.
{"formula": "PdPtBi6", "space_group": "R-3", "property": "optical response and colour of a metal", "method": {"name": "r²SCAN+rVV10", "program": "dft", "known_error": "In our tests on 21 metals, its reflectance near 633 nm missed the measured one by 4 percentage points in the median, but by 19 to 28 in copper, TiN and AuAl₂, and in an earlier test by 38 in VN."}, "notes": ["The spectrum is that of independent particles, without local fields or spin–orbit coupling. The free electrons' damping isn't calculated, but taken as 0.1 eV. The transitions between bands are smeared by 0.1 eV, and their lifetimes, which would smooth peaks and dips, are left out.", "A reflectance is a flat surface's at normal incidence, and the colour is that of its mirror reflection in daylight. They and ε are means over polarisations. The film is free-standing and has that mean ε, and the sunlight is AM1.5G. The sphere is far smaller than the wavelength, and a value for a range is a mean over photon energy.", "The lowest plasmon is taken as the first energy at which ε₁ rises through zero with an ε₂ under 2, or under 5 if that zero is sharp. The strongest peak of energy loss can lie far higher. Over 8 eV ε₁ often grazes zero, so the plasmon can be many eV wide, and another zero could have counted. Its energy hasn't been tested against measurement."], "values": {"unscreened_plasma_energy_of_free_electrons_eV": 4.99, "least_unscreened_plasma_energy_over_polarisations_eV": 4.69, "polarisation_of_plasmon_and_onset": "none, as they are those of the mean ε", "lowest_plasmon_eV": 15.42, "interband_onset_eV": null, "reflectance_percent": {"450 nm": 69, "550 nm": 72, "633 nm": 76, "650 nm": 76}, "permittivity_at_633_nm": {"ε1": -21, "ε2": 23}, "interband_ε2": {"0.5 eV": 138, "0.75 eV": 92, "1 eV": 68, "1.25 eV": 53, "1.5 eV": 41, "2 eV": 21, "3 eV": 12, "5 eV": 4.3}, "plasmonic_quality_−ε1/ε2_at_633_nm": 0.93, "colour_CIELAB": {"L*": 88, "a*": 1, "b*": 3, "C*": 3}, "sunlight_absorbed_by_an_opaque_piece_percent": 25, "daylight_through_a_10_nm_film_percent": 19, "width_of_hyperbolic_range_eV": 0.0, "absorption_of_a_small_sphere_in_water_um2_per_um3": {"400 to 700 nm": 12, "700 to 1350 nm": 2.4}, "mean_interband_ε2_from_800_to_2500_nm": 74}, "structure": {"cell": {"a": 6.831, "c": 16.29}, "sites": [["Pd", "3a", 0, 0, 0], ["Pt", "3b", 0, 0, 0.5], ["Bi", "18f", 0.0126, 0.2991, 0.2553]], "relaxed_in": "r²SCAN+rVV10", "starting_structure": "a calculated one from the Alexandria database"}, "ground_state": {"method": "r²SCAN+rVV10", "program": "dft", "energy_above_hull_meV_per_atom": 82, "magnetic_order": "none"}, "notes_on_the_results": {"notes": ["The free electrons' plasma energy is 4.99 eV (5.1 across c and 4.7 along c). With the transitions between bands, the lowest plasmon lies at 15.42 eV, where the mean ε₁ rises through zero and ε₂, with the free electrons' part, is 0.75.", "The mean ε₂ of the transitions between bands is already over 1 at 0.3 eV, the lowest energy that is looked at, so no onset is given. A clear window, in which it stays under 1 just above the plasmon, is looked for only where the plasmon lies under 5 eV.", "The absorption of a small sphere of it in water has no strong, clear peak between 0.5 and 5 eV, but rises to 120 μm² per μm³ by 5 eV. The sphere's plasmon needs ε₁ near −3.5 and a small ε₂."]}, "run_times": {"this_property": ["r²SCAN+rVV10 single point with independent-particle optics (8 atoms, 324 k-points, 136 bands, k·p interpolation between the k-points): 54 s on 16 vCPUs (Intel Xeon)."]}}